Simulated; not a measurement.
{"formula": "Ce2O3", "space_group": "Ia-3", "property": "band gap", "method": {"name": "HSE06, without phonons or spin–orbit coupling", "program": "dft", "known_error": "We have no test on such magnets, and in our tests on 44 magnetic insulators of 3d metals HSE06 missed the measured gap by 0.7 eV on average."}, "notes": ["The least direct gap is taken within one spin.", "HSE06's band edges were sought on its k-mesh, at points where the ground state's bands lie at or near their edges, and where its own levels pointed to a narrower gap. So a place that symmetry doesn't fix is usually taken from those bands, and is only rough.", "Coordinates of k are in the reciprocal axes of the conventional cell.", "The remaining notes are on the crystal's structure and ground state.", "r²SCAN+U can choose the wrong magnetic order, or give one to a crystal that really has none."], "caution": "The crystal's structure or ground state is in some doubt; see the notes after the results.", "values": {"band_gap_eV": 2.38, "gap_type": "indirect, but nearly direct", "valence_top_at": "near k = (0.5, 0.06, 0.22)", "conduction_bottom_at": "Γ", "least_direct_gap_eV": 2.4, "least_direct_gap_at": "Γ", "sizes_of_the_largest_moments_within_atomic_spheres_μB": {"Ce": 0.94}}, "measured": ["Measured on Ce2O3 (P-3m1): band gap 2.4 eV.", "Measured on Ce2O3 (P-3m1): band gap 2.4 eV (optical measurement).", "Measured on Ce2O3 (P-3m1): optical gap 2.4 eV (at an unstated temperature, on a single crystal)."], "structure": {"cell": {"a": 11.23}, "sites": [["Ce", "8a", 0, 0, 0], ["Ce", "24d", 0.279, 0, 0.25], ["O", "48e", 0.101, 0.1394, 0.6292]], "relaxed_in": "r²SCAN+U (U = 1 eV on Ce)", "starting_structure": "a calculated one from the Materials Project"}, "ground_state": {"method": "r²SCAN+U", "program": "dft", "energy_above_hull_meV_per_atom": 0, "band_gap_eV": 0.77, "magnetic_order": "ferromagnetic", "kind_of_order_is_decided_in_this_method": false}, "notes_on_the_results": {"notes": ["Both edges belong to the majority spin.", "The remaining notes are on the crystal's structure and ground state.", "The magnetic order is undecided, since the lowest states are too close to rank with confidence.", "The electrons with a U may settle in several states, and the search for others didn't end, so a lower one may have been missed."]}, "run_times": {"this_property": ["HSE06 single point with band energies (40 atoms, 3×3×3 k-mesh, bands at 4 k-points, spin-polarised): 18 min on 32 vCPUs (AMD EPYC)."]}}